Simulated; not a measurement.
{"formula": "Mg2Ru5GaB2", "space_group": "Pmc2_1", "property": "Mössbauer parameters", "of": {"nucleus": "99Ru"}, "method": {"name": "r²SCAN", "program": "dft", "known_error": "In our tests its isomer shifts missed 11 measured ones by 0.06 mm/s on average, of a range of 1.9."}, "notes": ["The parameters are for atoms at rest. Velocities are for the γ ray of 89.4 keV. The coupling is eQVzz, for the excited level's tabulated quadrupole moment Q of +231 mb (Stone, IAEA, INDC(NDS)-0833, 2021). A site's number counts its element's sites in the structure's order.", "The hyperfine field rests on the calculated magnetic order, leaves out its orbital and dipolar parts, which can be as large, and isn't given as a value. In our tests on two oxides, with parallel spins, it was 0.9 and 2.9 times the measured one.", "The isomer shift is against Ru metal, from the density at the nucleus by a straight line that is fitted to the measured shifts of 11 sites. Four of those are complex ions, which we calculated in salts of our own choice. We haven't compared this nucleus's calculated couplings with measured ones.", "The gradients are those of the magnetic state, whose order, uneven filling of the orbitals or slight distortion can give a site a gradient or an asymmetry that the structure's symmetry forbids."], "caution": "The crystal's structure or ground state is in some doubt; see the notes after the results.", "values": {"sites": {"Ru1": {"isomer_shift_mm_per_s": -0.33, "quadrupole_coupling_mm_per_s": 0.53, "Vzz_1e21_V_per_m2": 6.78, "asymmetry": 0.24, "Vzz_axis": "at 83° to its shortest bond (to B)", "contact_hyperfine_field_T": null}, "Ru2": {"isomer_shift_mm_per_s": -0.32, "quadrupole_coupling_mm_per_s": 0.38, "Vzz_1e21_V_per_m2": 4.92, "asymmetry": 0.23, "Vzz_axis": "at 87° to its shortest bond (to B)", "contact_hyperfine_field_T": null}, "Ru3": {"isomer_shift_mm_per_s": -0.21, "quadrupole_coupling_mm_per_s": 0.4, "Vzz_1e21_V_per_m2": 5.11, "asymmetry": 0.78, "Vzz_axis": "at 83° to its shortest bond (to B)", "contact_hyperfine_field_T": null}, "Ru4": {"isomer_shift_mm_per_s": -0.33, "quadrupole_coupling_mm_per_s": 0.45, "Vzz_1e21_V_per_m2": 5.78, "asymmetry": 0.42, "Vzz_axis": "at 83° to its shortest bond (to B)", "contact_hyperfine_field_T": null}, "Ru5": {"isomer_shift_mm_per_s": -0.34, "quadrupole_coupling_mm_per_s": 0.38, "Vzz_1e21_V_per_m2": 4.85, "asymmetry": 0.72, "Vzz_axis": "at 89° to its shortest bond (to B)", "contact_hyperfine_field_T": null}}, "mean_isomer_shift_mm_per_s": -0.31}, "structure": {"cell": {"a": 2.926, "b": 9.413, "c": 9.297}, "sites": [["Mg", "2a", 0, 0.083, 0], ["Mg", "2a", 0, 0.4167, 0.3733], ["Ru", "2b", 0.5, 0.0194, 0.7492], ["Ru", "2b", 0.5, 0.1779, 0.4927], ["Ru", "2b", 0.5, 0.246, 0.1925], ["Ru", "2b", 0.5, 0.3361, 0.9196], ["Ru", "2b", 0.5, 0.4545, 0.6323], ["Ga", "2a", 0, 0.2427, 0.7139], ["B", "2a", 0, 0.1323, 0.3339], ["B", "2a", 0, 0.3867, 0.0841]], "relaxed_in": "r²SCAN", "starting_structure": "a calculated one from the Alexandria database"}, "ground_state": {"method": "r²SCAN", "program": "dft", "energy_above_hull_meV_per_atom": 54, "magnetic_order": "antiferromagnetic", "kind_of_order_is_decided_in_this_method": false}, "notes_on_the_results": {"notes": ["At Ru1 the calculation gives a contact hyperfine field of size 4.0 T.", "At Ru2 the calculation gives a contact hyperfine field of size 6.1 T.", "At Ru3 the calculation gives a contact hyperfine field of size 3.6 T.", "At Ru4 the calculation gives a contact hyperfine field of size 6.5 T.", "At Ru5 the calculation gives a contact hyperfine field of size 7.7 T.", "By Löwdin's projections, Ru1's d orbitals hold 7.46 electrons, and dxy + dx²−y² − (dxz + dyz)/2 − dz² is −0.16, with z along the axis of Vzz; Ru3's d orbitals hold 7.42 electrons, and dxy + dx²−y² − (dxz + dyz)/2 − dz² is −0.39, with z along the axis of Vzz; Ru4's d orbitals hold 7.50 electrons, and dxy + dx²−y² − (dxz + dyz)/2 − dz² is −0.28, with z along the axis of Vzz. These counts move charge from anions to cations, so they compare only between sites with like neighbours, and to about 0.03 electron. A positive imbalance makes Vzz more positive, but uneven p orbitals, which aren't counted, often outweigh it.", "The remaining notes are on the crystal's structure and ground state.", "The crystal's relaxation began in space group P4/mbm with 20 atoms in the primitive cell, and didn't keep that symmetry.", "The magnetic order is undecided, since the lowest states are too close to rank with confidence. DFT often gives a metal weak moments that the real one lacks, so this one's may not be real.", "The ground state leaves out spin–orbit coupling, which is strong on Ru, and can change or remove the moments, and with them the order and any gap."]}, "run_times": {"this_property": ["r²SCAN single point with electric field gradients, 2 runs (20 atoms, spin-polarised): 2.5 min (352 k-points) and 6.8 min (750 k-points) on 16 vCPUs (Intel Xeon).", "r²SCAN single point (20 atoms, 360 k-points, spin-polarised): 2.6 min on 16 vCPUs (AMD EPYC).", "Together these used 3.2 vCPU-hours."]}}